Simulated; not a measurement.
{"material": "amorphous Hf₀.₈Sn₀.₂O₂ on 4H-SiC", "family": "amorphous insulators on GaN and silicon carbide", "design": {"channel": "4H-SiC", "host": "Hf", "guest": "Sn", "share": 0.2, "nitrogen": 0}, "what": "one cell of amorphous Hf₀.₈Sn₀.₂O₂", "formula": "Hf28Sn7O70", "method": "Quenched from the melt with the learned potential PET-MAD, which also gave the vibrations, and relaxed with its cell in r²SCAN (our DFT code). The gap with vibrations is from one snapshot, so its difference from the gap at rest is noisy. A gap is at Γ. It passes over one filled level for every 20 anions, and up to as many empty ones that are spread over fewer than ten atoms. The optical permittivity is from r²SCAN in VASP.", "check_against_measurements": {"summary": "Barriers for holes were compared with 18 photoemission values from three groups, mostly of simple oxides on GaN. A change of insulator within one group's values was 0.63 eV off, against 1.03 eV for predicting no change, but among the metal oxides alone it was hardly better than predicting no change. Barriers for electrons failed the same check (1.6 eV off, no better than no change), and oxynitrides, the interface's own dipole and the other properties are unchecked.", "properties": {"barrier for holes": {"bar": "missed, with an error in a change of 0.63 eV, where 0.5 was allowed and predicting no change gives 1.03", "least_change_taken_as_resolved": "0.65 eV"}}, "failed": {"barrier for electrons": "an error in a change of 1.63 eV, against a bar of 0.50 and 1.60 for predicting no change"}}, "known_limit": "Against 12 measured cases on GaN and SiC, ten of this method's conduction edges were within about 0.8 eV, as often high as low. MgO's was about 3 eV too low, and that of an oxide of Al and Ti 1.5 eV too high. So a change in the barrier for electrons between insulators was no better than predicting none.", "caveats": ["By our own rule, a cell is partly crystallised if its cations' strongest Bragg peak is over half a perfect crystal's. Glassy ones have 0.15 to 0.4 of it, and some lie between.", "The hybrid's gaps of these glasses can miss those of real films by about 2 eV either way. Silica's is 9.9 eV against a measured 8.9 (Afanas'ev and Stesmans, 2000), and MgO's barriers on GaN are 2.3 eV for holes and 0.1 for electrons, against a measured 1.2 and 2.8 (Supardan and colleagues, 2019)."], "quench_ps": 13.8, "partly_crystallised": false, "density_g_cm3": 8.05, "optical_permittivity_zz": 3.847, "gap_ev": {"r2scan": 3.601, "hse06": 4.658, "dielectric_dependent_pbe0": 5.506, "dielectric_dependent_pbe0_with_vibrations": 5.103}, "cations": {"Hf": {"anions_around": 6.357, "median_bond_angstrom": 2.113}, "Sn": {"anions_around": 5.571, "median_bond_angstrom": 2.057}}, "largest_force_left_ev_angstrom": 0.069, "structure_from_learned_potential": {"lattice_angstrom": [[11.281, 0.0, 0.0], [0.0, 11.281, 0.0], [0.0, 0.0, 11.281]], "sites_fractional": [["O", 0.6881, 0.8541, 0.1981], ["Hf", 0.0254, 0.0994, 0.6781], ["Hf", 0.3131, 0.88, 0.121], ["O", 0.5588, 0.76, 0.7529], ["Hf", 0.3839, 0.7164, 0.4225], ["Hf", 0.1089, 0.787, 0.3938], ["O", 0.2463, 0.4858, 0.293], ["O", 0.6471, 0.0711, 0.2039], ["O", 0.4177, 0.1475, 0.7154], ["O", 0.1135, 0.196, 0.1187], ["O", 0.0954, 0.5354, 0.8737], ["O", 0.2013, 0.1381, 0.5625], ["O", 0.52, 0.1529, 0.0435], ["Sn", 0.2744, 0.0528, 0.4118], ["O", 0.4152, 0.2603, 0.5108], ["Sn", 0.1153, 0.5095, 0.4326], ["Hf", 0.2198, 0.7442, 0.6516], ["Hf", 0.7776, 0.5582, 0.6358], ["Hf", 0.7575, 0.0535, 0.8227], ["Hf", 0.522, 0.1277, 0.566], ["O", 0.6457, 0.2174, 0.771], ["O", 0.0855, 0.079, 0.37], ["O", 0.3486, 0.3079, 0.8614], ["O", 0.9026, 0.6288, 0.7498], ["O", 0.0616, 0.6345, 0.3146], ["Hf", 0.2683, 0.4746, 0.8627], ["Hf", 0.496, 0.2093, 0.8753], ["O", 0.5432, 0.8014, 0.4215], ["O", 0.9961, 0.8876, 0.3063], ["Sn", 0.6915, 0.6854, 0.1484], ["O", 0.2776, 0.6103, 0.7431], ["O", 0.8041, 0.7304, 0.5715], ["O", 0.9052, 0.0782, 0.2136], ["O", 0.4411, 0.5511, 0.8764], ["O", 0.2878, 0.884, 0.7577], ["Hf", 0.1813, 0.6168, 0.161], ["O", 0.557, 0.5217, 0.1392], ["Hf", 0.0797, 0.0415, 0.1858], ["Hf", 0.6448, 0.8137, 0.5878], ["O", 0.1492, 0.9415, 0.0445], ["O", 0.2481, 0.2281, 0.3385], ["O", 0.0903, 0.7851, 0.7784], ["O", 0.2545, 0.8787, 0.4723], ["Hf", 0.3061, 0.2873, 0.6611], ["Hf", 0.3744, 0.3684, 0.3699], ["O", 0.734, 0.9456, 0.4447], ["O", 0.6703, 0.1888, 0.5165], ["O", 0.554, 0.3616, 0.326], ["O", 0.1681, 0.3712, 0.746], ["Hf", 0.9684, 0.5604, 0.0036], ["O", 0.246, 0.9937, 0.244], ["O", 0.8042, 0.2015, 0.9358], ["O", 0.5837, 0.3545, 0.9538], ["O", 0.9708, 0.9724, 0.5633], ["O", 0.2644, 0.7527, 0.2732], ["Hf", 0.4833, 0.5864, 0.7048], ["O", 0.4019, 0.725, 0.5971], ["Hf", 0.0076, 0.4499, 0.7386], ["Hf", 0.0876, 0.2439, 0.4464], ["O", 0.8512, 0.1427, 0.696], ["O", 0.4658, 0.9161, 0.1966], ["O", 0.0652, 0.6972, 0.0647], ["Hf", 0.8986, 0.0092, 0.4022], ["O", 0.0519, 0.7624, 0.5603], ["O", 0.4566, 0.0459, 0.415], ["O", 0.7228, 0.3005, 0.1563], ["O", 0.5355, 0.9576, 0.6294], ["O", 0.8346, 0.3854, 0.6996], ["O", 0.8973, 0.4268, 0.9001], ["O", 0.7561, 0.4332, 0.4971], ["Hf", 0.5531, 0.3314, 0.136], ["Sn", 0.8149, 0.2689, 0.5656], ["Hf", 0.7816, 0.1455, 0.1083], ["O", 0.404, 0.9271, 0.9701], ["O", 0.1531, 0.0915, 0.7988], ["O", 0.8124, 0.6206, 0.0491], ["O", 0.4444, 0.5495, 0.4037], ["O", 0.9619, 0.967, 0.8085], ["O", 0.7609, 0.8996, 0.7149], ["O", 0.6574, 0.5091, 0.7611], ["O", 0.4104, 0.4311, 0.6699], ["O", 0.0124, 0.2718, 0.6136], ["O", 0.7128, 0.6143, 0.3051], ["Hf", 0.6247, 0.5077, 0.4008], ["Hf", 0.1871, 0.3422, 0.1802], ["Hf", 0.5977, 0.9468, 0.3247], ["Sn", 0.4597, 0.9044, 0.7874], ["O", 0.0687, 0.4679, 0.1174], ["O", 0.2198, 0.3789, 0.5065], ["O", 0.2823, 0.4921, 0.0489], ["O", 0.9029, 0.1873, 0.4347], ["O", 0.2229, 0.6462, 0.4874], ["O", 0.5754, 0.0178, 0.8631], ["Hf", 0.1366, 0.9337, 0.8656], ["Hf", 0.9262, 0.8063, 0.6891], ["O", 0.0001, 0.5112, 0.5694], ["O", 0.5645, 0.7473, 0.0354], ["Hf", 0.5762, 0.9665, 0.0546], ["O", 0.6128, 0.6141, 0.5646], ["Sn", 0.4492, 0.6094, 0.0353], ["Sn", 0.7366, 0.36, 0.857], ["O", 0.3756, 0.3241, 0.1883], ["O", 0.309, 0.7128, 0.0586], ["O", 0.7484, 0.9946, 0.9995], ["O", 0.0573, 0.3676, 0.327]]}, "structure_after_r2scan": {"lattice_angstrom": [[11.226, 0.039, 0.186], [0.039, 11.185, 0.216], [0.186, 0.216, 11.422]], "sites_fractional": [["O", 0.6746, 0.8448, 0.194], ["Hf", 0.0322, 0.0932, 0.6816], ["Hf", 0.3126, 0.8866, 0.1249], ["O", 0.561, 0.7534, 0.743], ["Hf", 0.3832, 0.7129, 0.43], ["Hf", 0.1152, 0.7935, 0.3936], ["O", 0.249, 0.4898, 0.2897], ["O", 0.6505, 0.07, 0.2034], ["O", 0.4176, 0.1668, 0.7168], ["O", 0.1186, 0.2049, 0.1247], ["O", 0.0996, 0.5127, 0.8983], ["O", 0.2109, 0.134, 0.5581], ["O", 0.5313, 0.1541, 0.0411], ["Sn", 0.2804, 0.0524, 0.4087], ["O", 0.4265, 0.2787, 0.5099], ["Sn", 0.1101, 0.5123, 0.4306], ["Hf", 0.2094, 0.7267, 0.6553], ["Hf", 0.7969, 0.5585, 0.6217], ["Hf", 0.7619, 0.05, 0.8259], ["Hf", 0.5198, 0.1315, 0.5671], ["O", 0.6526, 0.2182, 0.781], ["O", 0.0866, 0.0782, 0.3715], ["O", 0.3474, 0.3061, 0.9112], ["O", 0.909, 0.6278, 0.7439], ["O", 0.061, 0.6447, 0.3149], ["Hf", 0.2691, 0.4594, 0.8604], ["Hf", 0.4939, 0.2129, 0.8778], ["O", 0.5372, 0.8058, 0.434], ["O", 0.9935, 0.8913, 0.3137], ["Sn", 0.6778, 0.6793, 0.1363], ["O", 0.1858, 0.5663, 0.7107], ["O", 0.8112, 0.7375, 0.5693], ["O", 0.9053, 0.0833, 0.2174], ["O", 0.4067, 0.5902, 0.8572], ["O", 0.2911, 0.8497, 0.7776], ["Hf", 0.1748, 0.6251, 0.1601], ["O", 0.5521, 0.5304, 0.1196], ["Hf", 0.0803, 0.0469, 0.1876], ["Hf", 0.6506, 0.8217, 0.5857], ["O", 0.146, 0.9449, 0.0523], ["O", 0.2545, 0.2316, 0.3384], ["O", 0.0823, 0.782, 0.7794], ["O", 0.2653, 0.8765, 0.4691], ["Hf", 0.2957, 0.2908, 0.6468], ["Hf", 0.3803, 0.3746, 0.3619], ["O", 0.7283, 0.9489, 0.4439], ["O", 0.6747, 0.1895, 0.5355], ["O", 0.5614, 0.3679, 0.3136], ["O", 0.1648, 0.3433, 0.7592], ["Hf", 0.9658, 0.5538, 0.0139], ["O", 0.245, 0.9981, 0.2466], ["O", 0.816, 0.1986, 0.9339], ["O", 0.584, 0.3639, 0.9453], ["O", 0.9686, 0.9769, 0.5673], ["O", 0.2684, 0.7545, 0.2715], ["Hf", 0.5061, 0.5777, 0.703], ["O", 0.3898, 0.6912, 0.606], ["Hf", 0.0213, 0.4649, 0.7452], ["Hf", 0.0885, 0.2416, 0.4406], ["O", 0.8589, 0.1433, 0.7019], ["O", 0.4626, 0.9237, 0.1997], ["O", 0.0585, 0.6982, 0.0566], ["Hf", 0.8977, 0.0141, 0.4063], ["O", 0.0557, 0.7694, 0.5612], ["O", 0.4618, 0.0558, 0.4145], ["O", 0.7285, 0.3037, 0.1419], ["O", 0.525, 0.9586, 0.6351], ["O", 0.8499, 0.385, 0.7013], ["O", 0.8977, 0.4329, 0.9008], ["O", 0.7626, 0.4285, 0.4964], ["Hf", 0.5583, 0.3357, 0.1262], ["Sn", 0.8241, 0.2685, 0.572], ["Hf", 0.7851, 0.1439, 0.1055], ["O", 0.4016, 0.9385, 0.9728], ["O", 0.1625, 0.0667, 0.7947], ["O", 0.8054, 0.6222, 0.0401], ["O", 0.4495, 0.5472, 0.4064], ["O", 0.9571, 0.964, 0.8143], ["O", 0.7592, 0.9037, 0.7114], ["O", 0.6667, 0.5059, 0.753], ["O", 0.394, 0.432, 0.7016], ["O", 0.0199, 0.2614, 0.6038], ["O", 0.7083, 0.6073, 0.2926], ["Hf", 0.6306, 0.502, 0.401], ["Hf", 0.197, 0.3488, 0.1773], ["Hf", 0.5953, 0.9445, 0.3217], ["Sn", 0.4604, 0.8951, 0.7968], ["O", 0.0685, 0.473, 0.1309], ["O", 0.2203, 0.3826, 0.5035], ["O", 0.2839, 0.4999, 0.0498], ["O", 0.9007, 0.1917, 0.4322], ["O", 0.2175, 0.647, 0.4812], ["O", 0.5787, 0.0099, 0.8622], ["Hf", 0.1337, 0.9164, 0.8752], ["Hf", 0.9255, 0.8112, 0.689], ["O", 0.9875, 0.5112, 0.5624], ["O", 0.555, 0.7549, 0.0242], ["Hf", 0.5767, 0.9661, 0.0543], ["O", 0.6246, 0.6134, 0.5565], ["Sn", 0.4356, 0.6162, 0.0217], ["Sn", 0.7461, 0.3564, 0.8554], ["O", 0.3837, 0.3283, 0.1858], ["O", 0.3001, 0.7248, 0.0552], ["O", 0.751, 0.9923, 0.0022], ["O", 0.0572, 0.374, 0.331]]}, "run_times": ["r²SCAN and HSE06 on the channel's crystal in our DFT code (8 atoms): 8 s on 16 vCPUs (Intel Xeon).", "melt, quench and vibrations of the glass with PET-MAD, 6 runs (105 atoms): 1,996 to 2,386 s each on 4 vCPUs (AMD EPYC).", "r²SCAN relaxation of the glass in our DFT code, 6 runs (105 atoms): 234 to 1,373 s each on 16 vCPUs (Intel Xeon).", "levels of the glass in our DFT code, once with HSE06 and twice with dielectric-dependent PBE0, 6 runs (105 atoms): 673 to 1,485 s each on 16 vCPUs (Intel Xeon).", "melt and quench of the insulator on the channel with PET-MAD, 10 runs (270 atoms): 1,132 to 1,553 s each on 16 vCPUs (AMD EPYC, Intel Xeon).", "r²SCAN relaxation of the stack in our DFT code, 10 runs (366 atoms): 255 to 755 s each on 16 vCPUs (Intel Xeon)."]}